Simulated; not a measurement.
{"formula": "Ba6Ir2Ag", "space_group": "P-31m", "property": "electric field gradients and quadrupole couplings", "method": {"name": "r²SCAN", "program": "our DFT code", "known_error": "In our tests on 74 crystals, 83 quadrupole couplings of various elements lay typically 10% from the measured ones, and within 25% four times in five, though small ones can be far off."}, "notes": ["The gradients are for atoms at rest. Vzz is the tensor's principal value of largest size. A coupling is the size of eQVzz/h, for the isotope's tabulated quadrupole moment Q (Stone, IAEA, INDC(NDS)-0833, 2021). The gradients are calculated with harder PAW data than usual, which can change the gradients at elements other than Ir by about a tenth.", "Spin–orbit coupling is left out, which can move the gradients at and beside Ir. In our tests it moved some heavy elements' by next to nothing, and Bi's in Bi₂Se₃ by over half.", "The gradient at Ir is less sure than the known error says. In our repeats of gradients over 0.3 × 10²¹ V/m² that passed our other checks, our DFT code's and VASP's sizes differed by over a quarter at 17 of 48 sites of Ni and 12 of 44 of Ir, against 4% of all others."], "caution": "Some of these results are doubtful; see the notes after them.", "values": {"sites": {"Ba": {"Vzz_1e21_V_per_m2": 5.5, "asymmetry": 0.78, "isotope": "137Ba", "quadrupole_coupling_size_MHz": 31.4, "highest_NQR_line_MHz": 17.2}, "Ag": {"Vzz_1e21_V_per_m2": -1.77, "asymmetry": 0.0}}}, "structure": {"cell": {"a": 7.83, "c": 7.635}, "sites": [["Ba", "6k", 0.3541, 0, 0.2215], ["Ir", "2c", "1/3", "2/3", 0], ["Ag", "1b", 0, 0, 0.5]], "relaxed_in": "r²SCAN", "starting_structure": "a calculated one from the Alexandria database"}, "ground_state": {"method": "r²SCAN", "program": "our DFT code", "energy_above_hull_meV_per_atom": 34, "magnetic_order": "none"}, "notes_on_the_results": {"notes": ["By Löwdin's projections, Ir's d orbitals hold 8.37 electrons, and dxy + dx²−y² − (dxz + dyz)/2 − dz² is −0.02, with z along the axis of Vzz. These counts move charge from anions to cations, so they compare only between sites with like neighbours, and to about 0.03 electron. A positive imbalance makes Vzz more positive, but uneven p orbitals, which aren't counted, often outweigh it.", "At Ba and Ag, a coarser mesh of k-points may change the gradient by up to a quarter, or by 0.04 × 10²¹ V/m² where it is small.", "The remaining notes are on the crystal's structure and ground state.", "No moments are counted, by the atomic spheres and the net moment, but the run that gives the ground state's energy is spin-polarised, which the real crystal may not be. Its spin density's absolute value adds up to 0.05 μB per atom. Other results here may be for a state without spin."]}, "run_times": {"this_property": ["Our DFT code, r²SCAN single point with electric field gradients, 2 runs (9 atoms, 800 eV cutoff): 38 s (576 k-points) and 75 s (1,200 k-points) on 16 vCPUs (AMD EPYC).", "Our DFT code, r²SCAN single point (9 atoms, 7×7×7 k-mesh, spin-polarised): 61 s on 16 vCPUs (AMD EPYC).", "Together these used 46 vCPU-minutes."]}}